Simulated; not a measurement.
{"formula": "Mg2Ge", "space_group": "Fm-3m", "property": "the elastic constants, and the bulk, shear and Young's moduli, in a hybrid", "method": {"name": "small strains in a hybrid, starting from the crystal as relaxed in r²SCAN0", "program": "dft", "run_in": "r²SCAN0", "as_run": ["The DFT code strained the relaxed crystal in r²SCAN0. Its stresses are corrected for a coarse k-mesh by runs of r²SCAN."], "in_general": "The crystal is strained slightly along each independent direction, in the hybrid that relaxed it and its own magnetic order. Each cell's atoms are relaxed on a coarse k-mesh, and r²SCAN's change of stress on a fine one corrects for that, except in a magnetic or correlated insulator, or where a strain nearly closes r²SCAN's gap. The moduli are Hill's means at 0 K. The DFT code relaxes the crystal and each strained cell's atoms, and gives the stresses. Our own scripts combine them and fit the constants."}, "notes": ["The DFT code strained the relaxed crystal in r²SCAN0. Its stresses are corrected for a coarse k-mesh by runs of r²SCAN."], "values": {"bulk_modulus_in_GPa": 58, "shear_modulus_in_GPa": 52, "Young's_modulus_in_GPa": 121}, "structure": {"cell": {"a": 6.35}, "sites": [["Mg", "8c", 0.25, 0.25, 0.25], ["Ge", "4a", 0, 0, 0]], "relaxed_in": "r²SCAN0", "starting_structure": "a measured one from the Crystallography Open Database"}, "notes_on_the_results": {"notes": ["Elastic constants in GPa (atoms relaxed under strains of about 1%): C₁₁ = 130, C₁₂ = 22.0, C₄₄ = 51.0.", "A polycrystal, by Hill's mean: bulk modulus 58.1 GPa, shear modulus 52.2 GPa, Young's modulus 121 GPa, Poisson's ratio 0.15.", "Held at the hybrid's lattice and not its own, and with its atoms relaxed, r²SCAN gives a bulk modulus of 57.7 GPa and a shear modulus of 50.5 GPa."]}, "run_times": {"this_calculation": ["r²SCAN relaxation in a fixed cell for the elastic constants (3 atoms, 17×17×17 k-mesh, 1 step): 5 s on 4 vCPUs (AMD EPYC).", "r²SCAN relaxation in a fixed cell for the elastic constants, 2 runs (3 atoms, 17×17×17 k-mesh, 3 steps): 31 to 34 s each on 16 vCPUs (AMD EPYC).", "r²SCAN0 relaxation in a fixed cell for the elastic constants, 2 runs (3 atoms, 5×5×5 k-mesh, 3 steps): 28 s each on 16 vCPUs (AMD EPYC).", "r²SCAN single point for the elastic constants, 4 runs (3 atoms): from 1 s (5×5×5 k-mesh) to 38 s (17×17×17 k-mesh) on 4 vCPUs, summing to 53 s.", "Together these used 36 vCPU-minutes."]}}